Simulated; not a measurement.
{"formula": "Mg3Ti2O7", "space_group": "Cmc2_1", "property": "refractive index and optical absorption", "method": {"name": "r²SCAN by independent particles, moved to HSE06's gap, without excitons, local fields, phonons or spin–orbit coupling", "program": "dft", "known_error": "In our tests on 54 crystals with direct gaps over 1.2 eV, it missed the refractive index measured below the gap by 3% on average, while Abbe numbers were about a quarter too high, and absorption near the edge was often only half the measured."}, "notes": ["The onsets share the error of HSE06's gap. In our tests on 35 oxides of early transition metals to which it gave over 4 eV, HSE06's gap was always wider than the measured one, mostly an edge of absorption, by 1.0 eV on average.", "The remaining notes are on the crystal's structure and ground state.", "In a wide-gap oxide of Ti, V, Nb, Ta, Mo or W, the gap in r²SCAN is typically 0 to 15% below the measured edge of absorption, by our tests."], "structure": {"cell": {"a": 17.729, "b": 5.131, "c": 5.316}, "sites": [["Mg", "4a", 0, 0.2411, 0], ["Mg", "8b", 0.1945, 0.2566, 0.1171], ["Ti", "8b", 0.1061, 0.2579, 0.5587], ["O", "4a", 0, 0.1358, 0.6073], ["O", "8b", 0.0798, 0.422, 0.2179], ["O", "8b", 0.1324, 0.0626, 0.8476], ["O", "8b", 0.2062, 0.3721, 0.4913]], "relaxed_in": "r²SCAN", "starting_structure": "a calculated one from the Alexandria database"}, "values": {"refractive_index_at_long_wavelengths": 2.08, "electronic_permittivity": 4.33, "refractive_index_at_589_nm": 2.14, "refractive_index_at_589_nm_by_polarisation": {"along a": 2.15, "along b": 2.15, "along c": 2.13}, "birefringence_at_long_wavelengths": 0.02, "birefringence_at_589_nm": 0.02, "abbe_number": 24, "onset_of_direct_absorption_at_1_per_μm_eV": 4.7, "onset_above_band_gap_eV": 0.15, "onset_of_direct_absorption_at_10_per_μm_eV": 4.86, "direct_absorption_at_589_nm_per_μm": 0, "efficiency_of_an_ideal_solar_cell_0.5_μm_thick_by_direct_absorption_percent": 0.0}, "ground_state": {"method": "r²SCAN", "program": "dft", "energy_above_hull_meV_per_atom": 72, "magnetic_order": "none"}, "notes_on_the_results": {"notes": ["Every transition is moved up by 1.20 eV, which makes the least direct gap 4.56 eV, as in HSE06. That is also its band gap, to within 0.02 eV.", "The transition across r²SCAN's least direct gap, at Γ, is weak: its Kane energy 2|p|²/m is 0.15 eV, as a mean over polarisations (0.00 along a, 0.00 along b and 0.45 along c). The first transition at that point whose mean Kane energy is 1 eV or more lies 0.73 eV higher.", "Some polarisation reaches 1 per μm at 4.62 eV, and at 4.77 eV all of them do, a spread of 0.15 eV. By axis, it is first reached at 4.77 eV along a, 4.71 eV along b and 4.62 eV along c.", "Up to 12 eV, the mean ε₂, smoothed, has peaks of 7.0 at 6.0 eV, 4.6 at 7.8 eV and 4.9 at 8.8 eV."]}, "run_times": {"this_property": ["HSE06 single point with band energies (24 atoms, 36 k-points, bands at 7 k-points): 33 s on 16 vCPUs (AMD EPYC).", "r²SCAN single point with independent-particle optics, 2 runs (24 atoms, 72 k-points): 39 s (1 k-point for the optics, 55 empty bands) and 9.7 min (79 empty bands) on 4 vCPUs (AMD EPYC).", "Together these used 50 vCPU-minutes."]}}